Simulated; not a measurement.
{"property": "hyperfine couplings of a paramagnetic defect, as ESR and ENDOR would see them", "host": "silicon", "formula": "Si", "defect": "Sn on a site of Si next to an interstitial N", "symbol": "Sn_Si–N_i", "charge": 0, "spin_S": "1/2", "method": "Every coupling is calculated by DFT, and not measured, in the plane-wave PAW program VASP 6.6.1 (a patched build), with the tensors as in Szász, Hornos, Marsman and Gali (Phys. Rev. B 88, 075202). Each is under its method's name: the screened hybrid HSE06; DD-PBE0, an unscreened hybrid with a share of 1/ε∞ = 0.089 of exact exchange (with ε∞ from HSE06 in our DFT code); the meta-GGA r²SCAN; or the GGA PBEsol. With less exact exchange a trapped carrier tends to spread further. The cell has 216 sites, on r²SCAN's lattice from our DFT code, with the Γ point alone, a cutoff of 400 eV and the PAW files N, Si_GW and Sn_d_GW. The starting structure and the spin came from an earlier search over sites, shapes and spins, in r²SCAN and HSE06 in our DFT code. HSE06 relaxed it at that spin, aiming at forces under 0.05 eV/Å. Each method was then made self-consistent at that one structure and spin, from HSE06's orbitals. To show the one k-point's error, which is probably smaller in the hybrids, PBEsol was also run on a 2×2×2 Monkhorst–Pack mesh. The contact term includes VASP's perturbative term for the core's polarisation at N, which VASP finds with a GGA's potential in every method. It leaves out the frozen core's polarisation at Si and Sn. The calculation is scalar-relativistic, with no spin–orbit coupling, and so has no g shift and no orbital term. It has no vibrations either. Nuclear spins, moments and abundances are from EasySpin's table, after Stone (IAEA INDC(NDS)-0658 and 0650).", "lab_check": "For nuclei other than transition-metal guests' own, the method passed its check against 73 measured couplings of 45 centres: HSE06's median error in a coupling's size was 7%, with 65 within 30%. DD-PBE0's was 7%, r²SCAN's 10% and PBEsol's 19%. HSE06's median error in 16 measured quadrupole couplings' sizes was 8%, and 58 of 71 centres had the point group of their source's model. Signs weren't checked, and many of the measured values were read from abstracts or from others' tables. Another 8 measured centres have no finished calculation.", "known_error": "In tests in HSE06 on a few centres, the largest coupling of the atom with the most spin changed by up to 7% in a cell twice as large (5 centres, in SiC, AlN, Si₃N₄ and HfO₂), by up to 3% with a higher cutoff and finer grids (9 centres), and by under 1% when relaxed further (10). In the first two of those tests, weaker couplings changed by up to 11% and 6%. All of those were at the Γ point. For five more centres in smaller cells of InGaZnO₄, In₂O₃ and ZnO, three of them at a mean-value point, the higher cutoff and finer grids changed none by over 4%. In narrower gaps the spin reaches further, and the errors are larger: for Se⁺ in Si, in PBEsol, 512 sites on a mesh changed the nearest Si's coupling by about 20%, and a weaker one by over a factor of two. Each PAW file was tested on a few small radicals or free ions, against all-electron X2C in PySCF in the same functional, with the coupling's operator by our own code. Each isotope below has VASP's error in a for the worst test with s-like spin, and for the worst with pure p or d spin, whose a comes from polarisation alone, where there was such a test. Those errors are percentages of the all-electron HSE06 value, and a positive one lies on the side away from zero. With p or d spin, much of r²SCAN's and PBEsol's difference from HSE06 in a is this error in the core's treatment, so b and the atoms' spins compare the functionals more fairly. The field gradients weren't tested in that way. Quadrupole couplings of B, Zn, Ga, Ge and In may be somewhat off. Searching 61 defects again, with three times the random moves, found a lower state at 7 of their 183 stable charges (4%).", "definitions": "Couplings are for H = S·A·I, with the state's whole spin S, and include the sign of the isotope's magnetic moment. The isotropic part a is the contact term. The axial part b is half of the dipolar principal value of largest size, so an axial tensor has a + 2b along its axis and a − b across it. At g = 2, 28.0 MHz splits a line by 1 mT. Vzz is the electric field gradient's principal value of largest size, and η is |Vxx − Vyy|/|Vzz|. In the methods other than HSE06, b and Vzz are from the principal values whose axes lie nearest to HSE06's. An atom's spin is the net spin, in electrons, of all the space that is nearer to it than to any other atom, so a vacancy's is shared among its neighbours. The parts by angular momentum are those within its PAW sphere, which misses much of a diffuse orbital and can take in some of a neighbour's. Places are in Å from the defect's middle. They and the axes are in the Cartesian frame of the primitive cell below. A small v is a vacancy.", "notes": ["In PBEsol the largest coupling of the atom with the most spin differs between the one k-point and the mesh by 21% of the larger, so the other methods' values may be rough too."], "structure_in_HSE06": {"in_words": "One N lies between the sites, with 3 Si at 1.73 to 1.76 Å. One Sn lies 0.34 Å from a 4-fold site of Si, with 5 Si at 2.55 to 3.22 Å. Those two atoms are 3.73 Å apart.", "atoms_as_element_x_y_z_spin": ["N 1.27 -1.27 -0.52 0.01", "Sn -1.27 1.27 0.52 0.04", "Si 0.97 -0.96 1.16 0.38", "Si 0.13 -0.13 -1.21 0.04", "Si 2.45 -2.45 -1.05 0.01", "Si -2.92 0.02 2.00 0.00", "Si -0.01 2.92 2.00 0.00", "Si -2.86 2.86 -0.87 0.08", "Si 1.19 -3.98 -2.27 0.01", "Si 3.99 -1.19 -2.27 0.01"]}, "spin_on_all_atoms_by_element": {"HSE06": {"N": 0.01, "Si": 0.95, "Sn": 0.04}, "DD-PBE0": {"N": 0.01, "Si": 0.96, "Sn": 0.04}, "r²SCAN": {"N": 0.01, "Si": 0.96, "Sn": 0.03}, "PBEsol": {"N": 0.01, "Si": 0.96, "Sn": 0.03}, "PBEsol on the mesh": {"N": 0.01, "Si": 0.95, "Sn": 0.04}}, "isotopes": {"¹¹⁹Sn": {"I": "1/2", "γ/2π_MHz/T": -15.966, "natural_abundance_percent": 8.59, "tests_on_radicals": {"with s-like spin": {"all_electron_a_in_HSE06_MHz": -4108, "VASP's_error_percent": {"HSE06": -2, "r²SCAN": -3, "PBEsol": 4}}, "with pure p spin": {"all_electron_a_in_HSE06_MHz": -1134, "VASP's_error_percent": {"HSE06": -9, "r²SCAN": -22, "PBEsol": 8}}, "VASP's_error_in_b_in_HSE06_percent": 0}}, "¹⁴N": {"I": "1", "γ/2π_MHz/T": 3.078, "Q_barn": 0.02044, "natural_abundance_percent": 99.632, "tests_on_radicals": {"with s-like spin": {"all_electron_a_in_HSE06_MHz": 127, "VASP's_error_percent": {"HSE06": 2, "r²SCAN": 13, "PBEsol": 5}}, "with pure p spin": {"all_electron_a_in_HSE06_MHz": 26.2, "VASP's_error_percent": {"HSE06": 6, "r²SCAN": 67, "PBEsol": 22}}, "VASP's_error_in_b_in_HSE06_percent": 3}}, "²⁹Si": {"I": "1/2", "γ/2π_MHz/T": -8.465, "natural_abundance_percent": 4.6832, "tests_on_radicals": {"with s-like spin": {"all_electron_a_in_HSE06_MHz": -416, "VASP's_error_percent": {"HSE06": 1, "r²SCAN": -5, "PBEsol": 2}}, "with pure p spin": {"all_electron_a_in_HSE06_MHz": -145, "VASP's_error_percent": {"HSE06": 3, "r²SCAN": -15, "PBEsol": 8}}, "VASP's_error_in_b_in_HSE06_percent": -1}}}, "about_the_shells": "No symmetry was imposed on the runs. The approximate point group has those of the crystal's operations that keep the nearby atoms within 0.07 Å (0.2 Å in a flexible network, if its bonds match), and the main spins and their couplings within 15%, in HSE06 or on a mesh if one was run. Spins and tensors are averaged over it, since the supercell and its k-point often have less symmetry than the defect. Where they split like nuclei by more than that, the group found is too low. A shell is the nuclei of one element that lie about as far from the defect's middle and whose principal values match within about 5% of the largest, by symmetry or by chance. Its values are their mean, and its place, neighbours and axis are those of one of them. Only the defect's own atoms, those with the most spin and the most strongly coupled are given, and none that lies nearly as close to the defect's image in the next cell. The values are for one frozen structure, whose spin can be gathered on fewer atoms than ESR finds. A real centre that hops or tunnels between like distortions shows their average, and one on another of the host's sites may differ.", "approximate_point_group": "Cs", "shells": [{"nucleus": "¹¹⁹Sn", "count": 1, "role": "the defect's own", "place_Å": "-1.27 1.27 0.52", "from_the_nearest_atom_with_the_most_spin_Å": 3.22, "neighbours": "4 Si at 2.55 to 2.64 Å", "spin_on_each_atom": {"HSE06": 0.035, "DD-PBE0": 0.035, "r²SCAN": 0.027, "PBEsol": 0.032, "PBEsol on the mesh": 0.039}, "spin_in_its_sphere_in_HSE06": {"s": 0.012, "p": -0.006, "d": 0.016, "f": 0.001}, "isotropic_a_MHz": {"HSE06": -619, "DD-PBE0": -598, "r²SCAN": -641, "PBEsol": -520, "PBEsol on the mesh": -608}, "axial_b_MHz": {"HSE06": 28.8, "DD-PBE0": 20.4, "r²SCAN": 32.1, "PBEsol": 10.2, "PBEsol on the mesh": 12.5}, "principal_values_in_HSE06_MHz": [-670, -625, -561], "axis_of_b_in_HSE06": "0.64 -0.64 0.44"}, {"nucleus": "¹⁴N", "count": 1, "role": "the defect's own", "place_Å": "1.27 -1.27 -0.52", "from_the_nearest_atom_with_the_most_spin_Å": 1.73, "neighbours": "3 Si at 1.73 to 1.76 Å", "spin_on_each_atom": {"HSE06": 0.012, "DD-PBE0": 0.009, "r²SCAN": 0.012, "PBEsol": 0.006, "PBEsol on the mesh": 0.011}, "spin_in_its_sphere_in_HSE06": {"p": 0.004}, "isotropic_a_MHz": {"HSE06": 0.92, "DD-PBE0": 0.66, "r²SCAN": 2.08, "PBEsol": 0.16, "PBEsol on the mesh": 0.96}, "core's_part_of_a_in_HSE06_MHz": -0.29, "axial_b_MHz": {"HSE06": 0.63, "DD-PBE0": 0.48, "r²SCAN": 0.5, "PBEsol": 0.27, "PBEsol on the mesh": 0.55}, "principal_values_in_HSE06_MHz": [2.18, 0.37, 0.22], "axis_of_b_in_HSE06": "0.70 -0.70 0.12", "quadrupole_coupling_eQVzz/h_MHz": {"HSE06": -2.43, "DD-PBE0": -2.34, "r²SCAN": -2.33, "PBEsol": -2.14, "PBEsol on the mesh": -2.24}, "η_in_HSE06": 0.62}, {"nucleus": "²⁹Si", "count": 1, "role": "the one with the most spin in HSE06", "place_Å": "0.97 -0.96 1.16", "neighbours": "1 N at 1.73 Å and 3 Si at 2.29 to 2.65 Å", "spin_on_each_atom": {"HSE06": 0.375, "DD-PBE0": 0.321, "r²SCAN": 0.355, "PBEsol": 0.236, "PBEsol on the mesh": 0.288}, "spin_in_its_sphere_in_HSE06": {"s": 0.023, "p": 0.13, "d": 0.002}, "isotropic_a_MHz": {"HSE06": -188, "DD-PBE0": -151, "r²SCAN": -203, "PBEsol": -113, "PBEsol on the mesh": -146}, "axial_b_MHz": {"HSE06": -43.2, "DD-PBE0": -37.4, "r²SCAN": -41.3, "PBEsol": -27.5, "PBEsol on the mesh": -33.4}, "principal_values_in_HSE06_MHz": [-274, -145, -145], "axis_of_b_in_HSE06": "0.70 -0.70 0.09"}, {"nucleus": "²⁹Si", "count": 1, "place_Å": "-2.86 2.86 -0.87", "from_the_nearest_atom_with_the_most_spin_Å": 5.77, "neighbours": "3 Si at 2.34 to 2.37 Å and 1 Sn at 2.64 Å", "spin_on_each_atom": {"HSE06": 0.08, "DD-PBE0": 0.075, "r²SCAN": 0.083, "PBEsol": 0.066, "PBEsol on the mesh": 0.073}, "spin_in_its_sphere_in_HSE06": {"s": 0.011, "p": 0.028}, "isotropic_a_MHz": {"HSE06": -97.8, "DD-PBE0": -89.3, "r²SCAN": -101, "PBEsol": -78.1, "PBEsol on the mesh": -96.8}, "axial_b_MHz": {"HSE06": -8.78, "DD-PBE0": -8.23, "r²SCAN": -8.93, "PBEsol": -7.09, "PBEsol on the mesh": -7.61}, "principal_values_in_HSE06_MHz": [-115, -89.3, -88.7], "axis_of_b_in_HSE06": "0.58 -0.58 0.57"}, {"nucleus": "²⁹Si", "count": 1, "place_Å": "2.45 -2.45 -1.05", "from_the_nearest_atom_with_the_most_spin_Å": 3.05, "neighbours": "1 N at 1.76 Å and 3 Si at 2.33 to 2.44 Å", "spin_on_each_atom": {"HSE06": 0.01, "DD-PBE0": 0.011, "r²SCAN": 0.011, "PBEsol": 0.011, "PBEsol on the mesh": 0.01}, "spin_in_its_sphere_in_HSE06": {"s": 0.005, "p": 0.002, "d": 0.001}, "isotropic_a_MHz": {"HSE06": -43.1, "DD-PBE0": -45.6, "r²SCAN": -46.0, "PBEsol": -47.8, "PBEsol on the mesh": -40.2}, "axial_b_MHz": {"HSE06": -0.67, "DD-PBE0": -0.61, "r²SCAN": -0.54, "PBEsol": -0.52, "PBEsol on the mesh": -0.63}, "principal_values_in_HSE06_MHz": [-44.5, -42.8, -42.1], "axis_of_b_in_HSE06": "-0.39 0.39 0.84"}, {"nucleus": "²⁹Si", "count": 1, "place_Å": "0.13 -0.13 -1.21", "from_the_nearest_atom_with_the_most_spin_Å": 2.65, "neighbours": "1 N at 1.76 Å, 3 Si at 2.32 to 2.65 Å and 1 Sn at 2.63 Å", "spin_on_each_atom": {"HSE06": 0.04, "DD-PBE0": 0.038, "r²SCAN": 0.036, "PBEsol": 0.032, "PBEsol on the mesh": 0.037}, "spin_in_its_sphere_in_HSE06": {"s": 0.004, "p": 0.006, "d": 0.005}, "isotropic_a_MHz": {"HSE06": -36.5, "DD-PBE0": -35.3, "r²SCAN": -35.5, "PBEsol": -33.5, "PBEsol on the mesh": -27.0}, "axial_b_MHz": {"HSE06": -2.93, "DD-PBE0": -2.6, "r²SCAN": -2.95, "PBEsol": -2.01, "PBEsol on the mesh": -2.34}, "principal_values_in_HSE06_MHz": [-42.4, -33.9, -33.3], "axis_of_b_in_HSE06": "-0.50 0.50 0.70"}, {"nucleus": "²⁹Si", "count": 2, "place_Å": "1.22 -3.99 3.35", "from_the_nearest_atom_with_the_most_spin_Å": 3.75, "neighbours": "4 Si at 2.33 to 2.36 Å", "spin_on_each_atom": {"HSE06": 0.03, "DD-PBE0": 0.029, "r²SCAN": 0.029, "PBEsol": 0.026, "PBEsol on the mesh": 0.029}, "spin_in_its_sphere_in_HSE06": {"s": 0.003, "p": 0.008, "d": 0.001}, "isotropic_a_MHz": {"HSE06": -23.6, "DD-PBE0": -19.5, "r²SCAN": -22.9, "PBEsol": -14.0, "PBEsol on the mesh": -20.5}, "axial_b_MHz": {"HSE06": -3.17, "DD-PBE0": -3.02, "r²SCAN": -3.18, "PBEsol": -2.64, "PBEsol on the mesh": -2.79}, "principal_values_in_HSE06_MHz": [-30.0, -20.9, -20.0], "axis_of_b_in_HSE06": "0.70 -0.40 0.60"}, {"nucleus": "²⁹Si", "count": 2, "place_Å": "2.67 0.25 2.11", "from_the_nearest_atom_with_the_most_spin_Å": 2.29, "neighbours": "4 Si at 2.29 to 2.36 Å", "spin_on_each_atom": {"HSE06": 0.029, "DD-PBE0": 0.028, "r²SCAN": 0.024, "PBEsol": 0.025, "PBEsol on the mesh": 0.029}, "spin_in_its_sphere_in_HSE06": {"s": 0.002, "p": 0.001, "d": 0.004}, "isotropic_a_MHz": {"HSE06": -14.1, "DD-PBE0": -14.0, "r²SCAN": -14.0, "PBEsol": -12.5, "PBEsol on the mesh": -12.7}, "axial_b_MHz": {"HSE06": -1.35, "DD-PBE0": -1.33, "r²SCAN": -1.06, "PBEsol": -1.24, "PBEsol on the mesh": -1.5}, "principal_values_in_HSE06_MHz": [-16.7, -13.2, -12.2], "axis_of_b_in_HSE06": "0.89 0.35 0.28"}], "agreement_between_methods": {"about": "Each is against HSE06. The overlap is 1 − Σ|s − s′|/Σ(|s| + |s′|) over all atoms, and is 1 where their spins are the same. The counts and the mean are over the shells above that have a principal value of 5 MHz or more in HSE06, and the mean is of the changes' sizes, in the principal value whose axis lies nearest to that of HSE06's largest.", "DD-PBE0": {"overlap_of_the_atoms'_spins": 0.93, "shells_with_the_same_sign_of_a": "7 of 7", "same_strongest_shell": true, "mean_change_in_the_largest_principal_value_percent": 8}, "r²SCAN": {"overlap_of_the_atoms'_spins": 0.95, "shells_with_the_same_sign_of_a": "7 of 7", "same_strongest_shell": true, "mean_change_in_the_largest_principal_value_percent": 4}, "PBEsol": {"overlap_of_the_atoms'_spins": 0.81, "shells_with_the_same_sign_of_a": "7 of 7", "same_strongest_shell": true, "mean_change_in_the_largest_principal_value_percent": 21}}, "host_crystal": {"space_group": "Fd-3m", "primitive_cell_Å": ["0.0000 2.7221 -2.7221", "-2.7221 -2.7221 0.0000", "0.0000 2.7221 2.7221"], "supercell_matrix": [[-3, -6, -3], [-3, 0, 3], [-3, 0, -3]], "nearest_image_Å": 16.3}, "run_times": ["a rough start in PBEsol or PBEsol+U, an HSE06 relaxation, and the couplings in HSE06 and then in the three other methods, and in PBEsol on a mesh, in VASP (217 atoms): 6,335 s on 32 vCPUs (AMD EPYC)."]}